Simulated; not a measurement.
{"formula": "Ca4Al6WO16", "space_group": "I-4", "property": "Pockels effect", "method": {"name": "r²SCAN perturbation theory for χ⁽²⁾, the Raman tensors, the Born charges and the vibrations at Γ, in a clamped cell at 0 K and at low optical frequency", "program": "The DFT code, with our own scripts for combining those by Veithen, Gonze and Ghosez's formula", "known_error": "The error of these figures isn't known, since our tests against measurement counted no such run."}, "notes": ["A direction in square brackets is a lattice vector's.", "The values leave out spin–orbit coupling.", "The remaining notes are on the crystal's structure and ground state.", "In a wide-gap oxide of Ti, V, Nb, Ta, Mo or W, the gap in r²SCAN is typically 0 to 15% below the measured edge of absorption, by our tests."], "caution": "Some of these results are doubtful; see the notes after them.", "values": {"largest_r_pm_per_V": null, "largest_n3r_pm_per_V": null, "largest_n3r_over_the_permittivity_along_the_field_pm_per_V": null}, "structure": {"cell": {"a": 9.249, "c": 9.456}, "sites": [["Ca", "8g", 0.2137, 0.2494, 0.0164], ["Al", "2a", 0, 0, 0], ["Al", "2b", 0, 0, 0.5], ["Al", "8g", 0.0158, 0.2476, 0.7437], ["W", "2c", 0, 0.5, 0.25], ["O", "8g", 0.0153, 0.8434, 0.9024], ["O", "8g", 0.0209, 0.3448, 0.1412], ["O", "8g", 0.0688, 0.1496, 0.5942], ["O", "8g", 0.1484, 0.667, 0.7081]], "relaxed_in": "r²SCAN", "starting_structure": "a calculated one from the Alexandria database"}, "ground_state": {"method": "r²SCAN", "program": "dft", "energy_above_hull_meV_per_atom": 35, "magnetic_order": "none"}, "notes_on_the_results": {"notes": ["This run failed a check, so its figures are only in these notes, as calculated, and aren't given as values. The clamped permittivity, which follows the same vibrations, rests on a polar vibration so soft, at 30 cm⁻¹, that a small error in the forces would change it by more than a fifth. That vibration's kinetic energy is 64% O, 25% Ca and 10% Al. The polar vibrations' springs are so weak, above all that of the one at 30 cm⁻¹, that an error of 0.06 eV/Å² in the force constants could change the result by more than a quarter.", "The electrons' response keeps r²SCAN's own gap, which is about 4.6 eV on its k-mesh, though a mesh can miss the band edges. The cell is clamped, as above its acoustic resonances, so the part that a piezoelectric strain adds is left out.", "r in pm/V, with its electrons' and its ions' parts in brackets, and x, y and z along a, b and c: r₄₁ = +1.35 (+0.01, +1.35), r₅₁ = −1.27 (−0.31, −0.96), r₁₃ = −0.44 (−0.31, −0.12), r₆₃ = +0.14 (+0.01, +0.14), and symmetry gives the rest.", "The largest coefficient for any polarisation of the light and direction of the field is 1.87 pm/V, for light polarised along [101] and a field at θ = 83° from z and φ = −47° from x. The clamped permittivity along that field is 9.41.", "Of that coefficient, taken as positive, the electrons give +0.23 pm/V and the ions +1.64. The ions' largest part comes from the vibration at 30 cm⁻¹ (+1.31 pm/V, with its kinetic energy 64% on O, 25% on Ca and 10% on Al). With the force constants stiffer by an assumed error of 0.06 eV/Å², the largest r would be about 1.24 pm/V. With them as much softer, it could change far more.", "The electrons' refractive index n at low frequency is 1.621 for light polarised across c and 1.623 along it. A field E changes the refractive index n by −n³rE/2.", "The product n³r reaches 7.99 pm/V, for about the same light and field as r.", "The ratio of n³r to the clamped permittivity along the field reaches 0.85 pm/V, for about the same light and field as r."]}, "run_times": {"this_property": ["r²SCAN DFPT Raman tensors and χ⁽²⁾ with their ground state (27 atoms, 2×2×2 k-mesh, 3×3×3 k-mesh for the density and further k-points of its own for the field's response): 1.7 min on 16 vCPUs (Intel Xeon).", "r²SCAN DFPT Γ-point phonons, permittivity and Born charges with their ground state (27 atoms, 3×3×3 k-mesh, further k-points of its own for the field's response): 48 s on 16 vCPUs (AMD EPYC).", "Together these used 40 vCPU-minutes."]}}